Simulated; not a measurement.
{"subject": "Segregation of H to the coincidence interface of Mo(001) with TiN(001)", "series": ["Guests at the coincidence interface of Mo(001) with TiN(001), in which the guest changes", "H at the interfaces of Mo (bcc), in which the other material or the faces that meet changes"], "method": "Plane-wave PAW r²SCAN, at a cutoff of 510 eV, with no spin–orbit coupling, zero-point energy or entropy. The periodic cell has 146 sites and one guest for every 0.79 nm² of the interface, 8.9 Å from its images. Its size is fixed, and its second interface, whose atoms are held, is 15.0 Å away across the Mo. The learned potential PET-MAD proposed forms at the interface from 184 starts. r²SCAN relaxed 35 of those forms, mostly the likeliest to be lowest. The perfect crystal, in a cell of 128 sites, was searched likewise. The starts had the guest both on sites and in holes, and an atom that it replaces goes to the perfect crystal. The interface has more symmetry than the whole cell, so some of the forms that were relaxed may be near copies. Only the lowest of any that match is listed. A guest beside a vacancy wasn't tried, and a large one may lie lower there. Nor was it tried on the sites of the TiN or inside that, where it may lie lower. Relaxations ran to 0.015 eV/Å, looser than the program's default, on 5 k-points with a Gaussian smearing of 0.25 eV. Each energy is a single point on 33 k-points, at a smearing of 0.15 eV, with a search for lower electronic states, extrapolated to no smearing. In those the program solves a few k-points and interpolates to the rest, which isn't its default, and the search's trials take a coarser mesh. The other cells' meshes are about as dense. The other methods are such single points on r²SCAN's lowest structures, scaled to their own volume of Mo: PBEsol (480 eV, lengths × 0.9932) and RPBE (480 eV, lengths × 1.008). Neighbours are an element's atoms up to 1.25 times as far as its nearest. A segregation energy is a form's energy less that of the guest's lowest form in the perfect crystal, so a negative one means that the interface binds it. Whether the guest would dissolve or precipitate isn't tested.", "known_errors": "In our tests on 6 cases at interfaces, twice the area moved the lowest segregation energy by 0.04 eV on average (8% of the mean size, and at most 0.11 eV), and the change in the work of separation by 0.07 eV on average (8% of the mean size, and at most 0.18 eV). Harder searches on other potentials found a form over 0.05 eV lower, in the bulk or at the interface, in none of 20 random cases, and on the faces in 4 of 20. None of those tests had a compound wire or SiO2. ", "lab_check": "Too few measurements could be compared to pass or fail our segregation energies at interfaces. Against the only one, a loosely measured enthalpy at Al's interface with Al₂O₃, r²SCAN bound the guest too weakly, by 57% of the measured size.", "clean_interface": {"method": "r²SCAN", "surface_cells_of_wire_and_partner": [8, 9], "angle_between_their_shortest_lattice_vectors_deg": 45.0, "wire_strain_percent": 0, "partner_principal_strains_percent": [-0.7, -0.7], "wire_thickness_A": 15.0, "partner_thickness_A": 8.7, "wire_atoms_in_a_full_layer": 8, "wire_atoms_added_at_the_interface": 2, "wires_outer_layers": [{"atoms": 10, "spacing_from_the_partners_first_layer_A": 2.23}], "pairs_across_the_interface": {"Mo-N": {"shortest_A": 2.03, "within_2.7_A": {"pairs_per_nm2": 11.3, "mean_A": 2.19}}, "Mo-Ti": {"shortest_A": 2.56, "within_3.77_A": {"pairs_per_nm2": 46.6, "mean_A": 3.04}}}, "work_of_separation_J_m2": 2.38, "parted_face": "The faces keep the interface's own arrangement or number of atoms, so they aren't both perfect.", "work_of_adhesion_against_a_perfect_face_J_m2": 2.26, "work_of_parting_one_layer_within_the_wire_J_m2": 4.89, "found_by": "learned potentials' searches over translations and the number of the wire's atoms, with the lowest forms relaxed in r²SCAN. The orientation and termination were chosen, and the interface was kept sharp."}, "in_the_perfect_crystal": [{"form": "interstitial", "r²SCAN": {"nearest_site_of_the_clean_cell_A": 1.76, "guest_to_neighbours_A": {"Mo": [1.83, 1.83, 1.83, 1.83]}, "guest_Voronoi_volume_A3": 8.8, "largest_move_of_the_host_A": 0.07, "guest_Bader_charge_e": -0.56}}], "at_the_interface": [{"form": "interstitial, 0.9 Å from the plane", "r²SCAN": {"nearest_site_of_the_clean_cell_A": 1.97, "guest_to_neighbours_A": {"Mo": [1.99, 1.99, 2.13, 2.24, 2.25], "Ti": [2.13]}, "guest_Voronoi_volume_A3": 9.9, "largest_move_of_the_host_A": 0.05, "guest_Bader_charge_e": -0.5, "segregation_energy_eV": -0.74}}, {"form": "interstitial, 1.6 Å from the plane", "r²SCAN": {"nearest_site_of_the_clean_cell_A": 1.77, "guest_to_neighbours_A": {"Mo": [1.94, 2.04, 2.04, 2.08, 2.38]}, "guest_Voronoi_volume_A3": 10.0, "largest_move_of_the_host_A": 0.2, "guest_Bader_charge_e": -0.47, "segregation_energy_eV": -0.74}}, {"form": "interstitial, 1.5 Å from the plane", "r²SCAN": {"nearest_site_of_the_clean_cell_A": 1.8, "guest_to_neighbours_A": {"Mo": [1.96, 2.0, 2.02, 2.03, 2.42], "Ti": [2.67]}, "guest_Voronoi_volume_A3": 10.1, "largest_move_of_the_host_A": 0.22, "guest_Bader_charge_e": -0.48, "segregation_energy_eV": -0.73}}, {"form": "interstitial, 0.9 Å from the plane", "r²SCAN": {"nearest_site_of_the_clean_cell_A": 1.74, "guest_to_neighbours_A": {"Mo": [1.94, 2.01, 2.01], "Ti": [2.06]}, "guest_Voronoi_volume_A3": 9.9, "largest_move_of_the_host_A": 0.23, "guest_Bader_charge_e": -0.52, "segregation_energy_eV": -0.73}}, {"form": "interstitial, 1.0 Å from the plane", "r²SCAN": {"nearest_site_of_the_clean_cell_A": 1.81, "guest_to_neighbours_A": {"Mo": [1.84, 2.04, 2.05, 2.13], "Ti": [2.35, 2.54], "N": [2.52, 2.53]}, "guest_Voronoi_volume_A3": 9.5, "largest_move_of_the_host_A": 0.05, "guest_Bader_charge_e": -0.47, "segregation_energy_eV": -0.71}}, {"form": "interstitial, 2.6 Å from the plane", "r²SCAN": {"nearest_site_of_the_clean_cell_A": 1.99, "guest_to_neighbours_A": {"Mo": [2.03, 2.07, 2.08, 2.15, 2.15, 2.42]}, "guest_Voronoi_volume_A3": 9.9, "largest_move_of_the_host_A": 0.08, "guest_Bader_charge_e": -0.47, "segregation_energy_eV": -0.68}}, {"form": "interstitial, 2.5 Å from the plane", "r²SCAN": {"nearest_site_of_the_clean_cell_A": 2.08, "guest_to_neighbours_A": {"Mo": [2.09, 2.09, 2.14, 2.15, 2.15, 2.47, 2.48]}, "guest_Voronoi_volume_A3": 10.0, "largest_move_of_the_host_A": 0.07, "guest_Bader_charge_e": -0.47, "segregation_energy_eV": -0.68}}, {"form": "interstitial, 2.1 Å from the plane", "r²SCAN": {"nearest_site_of_the_clean_cell_A": 1.63, "guest_to_neighbours_A": {"Mo": [1.86, 1.87, 1.91, 1.92]}, "guest_Voronoi_volume_A3": 10.5, "largest_move_of_the_host_A": 0.29, "guest_Bader_charge_e": -0.53, "segregation_energy_eV": -0.49}}, {"form": "interstitial, 2.8 Å from the plane", "r²SCAN": {"nearest_site_of_the_clean_cell_A": 1.79, "guest_to_neighbours_A": {"Mo": [1.9, 1.94, 1.94, 1.95]}, "guest_Voronoi_volume_A3": 9.6, "largest_move_of_the_host_A": 0.17, "guest_Bader_charge_e": -0.5, "segregation_energy_eV": -0.49}}], "lowest_form": {"segregation_energy_eV": {"r²SCAN": -0.74, "PBEsol": -0.79, "RPBE": -0.69}, "agreement": "The methods agree on the sign. In r²SCAN, PBEsol and RPBE the interface binds the guest. They span 0.10 eV, or 13% of the largest."}, "cohesion": {"method": "The cell is parted between its two materials by 13 Å of vacuum, with a dipole correction, and relaxed. The change in the work of separation is the guest's energy on the faces less that in its lowest form at the interface (Rice and Wang's measure), so a positive one strengthens it and a negative one embrittles it. This is ideal brittle parting, with no plasticity, and it matters only as far as the guest gathers there. r²SCAN relaxed 18 of the potential's forms on the faces. Places that would also send a loosely bound Mo atom of the face to the perfect crystal aren't counted. The two materials stay joined at the cell's second interface.", "lab_check": "This sort missed its lab check, of the sign of a guest's effect on adhesion. With the guest in the lowest form that counted on either face, r²SCAN (in some cases r²SCAN+rVV10) had the right sign in 12 of 13 cases where it lowers a measured adhesion, and in 6 of 11 where it raises one (3 of 11 before we found values on oxides' faces unsound, and stopped counting them). With the guest kept on the wire's face those were 9 of 13 and 9 of 11. Most of the measurements are loose, and a bare face can be far more reactive than a real one.", "with_the_guest_on_the_face_of_the_wire": {"form": "added, 0.2 Å beneath the outermost plane of the face of Mo", "r²SCAN": {"guest_to_neighbours_A": {"Mo": [1.88, 1.91]}, "largest_move_of_the_host_A": 0.15, "guest_Bader_charge_e": -0.49, "change_in_work_function_eV": 0.04, "segregation_energy_eV": -1.37}, "change_in_work_of_separation_eV_per_guest": {"r²SCAN": -0.62, "PBEsol": -0.51, "RPBE": -0.61}, "at_this_coverage": {"r²SCAN": {"J_m2": -0.13, "percent_of_the_clean_work": -5.3}}, "agreement": "The methods agree on the sign. In r²SCAN, PBEsol and RPBE it lowers the work of separation of the interface. They span 0.11 eV, or 18% of the largest."}, "with_the_guest_on_the_face_of_the_other_material": {"form": "added, 1.8 Å beyond the outermost plane of the face of TiN", "r²SCAN": {"guest_to_neighbours_A": {"Ti": [1.76]}, "largest_move_of_the_host_A": 0.24, "guest_Bader_charge_e": -0.53, "change_in_work_function_eV": 0.79, "segregation_energy_eV": -0.42}, "change_in_work_of_separation_eV_per_guest": {"r²SCAN": 0.32, "PBEsol": 0.68, "RPBE": 0.37}, "at_this_coverage": {"r²SCAN": {"J_m2": 0.06, "percent_of_the_clean_work": 2.7}}, "agreement": "The methods agree on the sign. In r²SCAN, PBEsol and RPBE it raises the work of this parting, which isn't the easiest. They span 0.36 eV, or 53% of the largest."}}, "structure": {"about": "The lowest form at the interface, relaxed in r²SCAN, in Å, from the guest outwards. The interface is normal to z.", "cell": [[6.301, 6.301, 0.0], [-6.301, 6.301, 0.0], [-0.391, -0.391, 23.641]], "atoms": "H 0.00 0.00 0.00; Mo -0.12 -1.98 0.13; Mo -1.98 -0.11 0.13; Ti 0.06 0.07 2.13; Mo 0.44 0.45 -2.04; Mo 2.14 -0.65 -0.22; Mo -0.67 2.14 -0.23; N 2.11 0.00 1.97; N 0.00 2.12 1.96; N 0.01 -2.08 2.16; N -2.09 0.01 2.16; Mo 2.12 2.13 -0.87; Ti 2.12 2.12 1.68; Mo 0.66 -2.74 -2.14; Mo -2.74 0.67 -2.14; Ti 2.11 -2.15 2.12; Ti -2.15 2.12 2.12; Ti -2.15 -2.15 2.14; Mo -1.04 -1.04 -3.60; Mo -2.52 -2.52 -2.00; N 0.01 0.01 4.18; Mo 2.11 -1.00 -3.59; Mo -1.01 2.12 -3.59; Mo 3.78 0.44 -2.01; Mo 0.44 3.78 -2.01; Mo -1.42 -4.20 -0.24; Mo -4.20 -1.41 -0.24; Ti 4.15 0.07 2.14; Ti 2.11 0.04 4.17; Ti 0.07 4.16 2.14; Ti 0.01 -2.09 4.18; Ti -2.10 0.02 4.18; Ti 0.04 2.12 4.17; Mo 2.11 2.11 -3.62; Ti 0.06 -4.19 2.11; Ti -4.19 0.07 2.11; Mo 2.11 -4.19 -0.32; Mo 4.34 -1.95 0.13; Mo 3.56 -2.73 -2.13; N -2.08 -4.19 1.98; N -4.19 -2.07 1.98; N 2.11 -4.19 2.03; N 2.11 2.12 4.16; N -2.09 -2.08 4.20; N 2.11 -2.07 4.21; N -2.08 2.11 4.21; N 4.21 -2.08 2.16; Mo 0.53 0.54 -5.19; Mo -1.08 -4.19 -3.59; Mo -4.19 -1.07 -3.59; Mo 0.52 -2.61 -5.21; Mo -2.61 0.53 -5.21; N 0.00 -4.19 4.22; N -4.19 0.00 4.22; N 4.21 0.01 4.20; N 0.01 4.22 4.20; Mo 2.11 -4.19 -3.69; Mo 0.66 -5.64 -2.13; Mo 6.18 -0.11 0.14; Ti -2.12 -4.19 4.21; Ti 4.21 -2.09 4.20; Ti -4.19 -2.11 4.21; Ti 0.00 0.01 6.32; Ti 2.11 -4.19 4.26; Mo -2.62 -2.61 -5.17; Mo 3.69 0.54 -5.18; Mo 0.53 3.69 -5.18; Mo 5.26 -1.04 -3.59; N 0.01 -6.29 2.17; N 2.12 0.02 6.31; N 0.01 2.12 6.31; N 0.01 -2.10 6.34; N -2.10 0.01 6.34; Mo 3.69 -2.60 -5.21; Mo -1.04 -1.04 -6.74; Ti -2.07 -2.07 6.31; Ti 2.09 -2.06 6.33; Ti -2.07 2.09 6.33; Ti 2.10 2.10 6.33; Mo 2.11 -1.03 -6.75; Mo -1.04 2.11 -6.74; Mo 2.11 2.11 -6.74; Ti 0.02 -6.28 4.20; Ti 4.24 0.02 6.33; Ti 0.01 4.24 6.33; Ti 0.00 -4.21 6.38; Ti -4.21 0.01 6.38; Mo 0.52 -5.77 -5.19; N -2.09 -4.19 6.32; N -4.19 -2.09 6.32; N 2.11 -4.19 6.32; N 4.21 -2.09 6.32; Mo -1.05 -4.19 -6.74; Mo -4.19 -1.05 -6.74; Mo 2.11 -4.19 -6.76; N 0.02 0.03 8.28; Mo 0.53 0.54 -8.36; Mo 5.26 -1.04 -6.74; Ti 2.13 0.03 8.40; Ti 0.02 2.13 8.40; Ti 0.02 -2.13 8.48; Ti -2.14 0.02 8.48; Mo 0.53 -2.60 -8.35; Mo -2.61 0.54 -8.35; N 0.01 -6.28 6.36; N -2.06 -2.06 8.47; N 2.10 -2.05 8.48; N -2.06 2.10 8.48; N 2.09 2.10 8.49; Mo -2.62 -2.62 -8.34; Mo 3.68 0.54 -8.35; Mo 0.53 3.68 -8.35; N 4.23 -0.01 8.49; N -0.02 4.23 8.49; Mo 3.68 -2.61 -8.35; Ti 2.18 -4.12 8.36; N 0.00 -4.22 8.60; N -4.22 0.00 8.60; Ti -2.15 -4.14 8.38; Ti -4.14 -2.14 8.38; Ti 4.17 -2.13 8.39; Mo -1.04 -1.03 -9.89; Mo 0.53 -5.77 -8.30; Mo -1.03 2.11 -9.90; Mo 2.11 -1.03 -9.90; Mo 2.10 2.11 -9.90; Ti 0.02 -6.28 8.49; Mo -1.06 -4.18 -9.88; Mo -4.19 -1.05 -9.88; Mo -1.54 -1.53 10.63; Mo 1.76 -1.54 10.63; Mo -1.54 1.77 10.63; Mo 1.77 1.78 10.64; Mo 2.12 -4.18 -9.88; Mo 5.25 -1.05 -9.89; Mo 0.53 0.54 -11.57; Mo -1.21 -4.68 10.69; Mo -4.69 -1.20 10.69; Mo 0.53 -2.59 -11.48; Mo -2.60 0.54 -11.48; Mo 1.53 -4.76 10.72; Mo 5.03 -1.27 10.64; Mo -2.63 -2.62 -11.51; Mo 3.66 0.54 -11.52; Mo 0.54 3.67 -11.52; Mo 3.68 -2.61 -11.52; Mo 0.52 -5.77 -11.34"}, "run_times": ["relaxations with the learned potential PET-MAD, which propose the guest's sites, 4 runs (128 to 146 atoms): 66 to 581 s each on 16 vCPUs (AMD EPYC, Intel Xeon).", "r²SCAN relaxation, 41 runs (128 to 147 atoms): 151 to 2,714 s each on 8 vCPUs (AMD EPYC, Intel Xeon).", "r²SCAN single point, with a search for lower electronic states, in the DFT code, 3 runs (128 to 146 atoms): 35 to 78 s each on one H200.", "r²SCAN single point, with a search for lower electronic states, in the DFT code, 23 runs (129 to 147 atoms): 32 to 97 s each on one H100.", "PBEsol stresses of the perfect crystal, for its lattice, in the DFT code (1 atoms): 5 s on 16 vCPUs (AMD EPYC).", "PBEsol single point, with a search for lower electronic states, in the DFT code, 7 runs (129 to 147 atoms): 25 to 38 s each on one H100.", "PBEsol single point, with a search for lower electronic states, in the DFT code (128 atoms): 269 s on 16 vCPUs (AMD EPYC).", "RPBE stresses of the perfect crystal, for its lattice, in the DFT code (1 atoms): 4 s on 16 vCPUs (AMD EPYC).", "RPBE single point, with a search for lower electronic states, in the DFT code, 5 runs (129 to 147 atoms): 18 to 54 s each on one H100.", "RPBE single point, with a search for lower electronic states, in the DFT code (128 atoms): 164 s on 16 vCPUs (AMD EPYC).", "RPBE single point, with a search for lower electronic states, in the DFT code, 2 runs (146 atoms): 24 to 34 s each on one H200.", "r²SCAN relaxation (146 atoms): 21 s on one H200.", "r²SCAN relaxation (145 atoms): 942 s on 16 vCPUs (AMD EPYC).", "r²SCAN relaxation, 22 runs (145 to 147 atoms): 19 to 37 s each on one H100."]}